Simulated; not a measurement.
{"formula": "Pd4AgAu5", "space_group": "P4/mmm", "property": "optical response and colour of a metal", "method": {"name": "r²SCAN", "program": "dft", "known_error": "In our tests on 21 metals, its reflectance near 633 nm missed the measured one by 4 percentage points in the median, but by 19 to 28 in copper, TiN and AuAl₂, and in an earlier test by 38 in VN."}, "notes": ["The spectrum is that of independent particles, without local fields or spin–orbit coupling. The free electrons' damping isn't calculated, but taken as 0.1 eV. The transitions between bands are smeared by 0.1 eV, and their lifetimes, which would smooth peaks and dips, are left out.", "A reflectance is a flat surface's at normal incidence, and the colour is that of its mirror reflection in daylight. They and ε are means over polarisations. The film is free-standing and has that mean ε, and the sunlight is AM1.5G. The sphere is far smaller than the wavelength, and a value for a range is a mean over photon energy.", "r²SCAN puts the filled d bands of Au too high, so any transitions from them begin too low, in a true metal by some tenths of an eV.", "The lowest plasmon is taken as the first energy at which ε₁ rises through zero with an ε₂ under 2, or under 5 if that zero is sharp."], "structure": {"cell": {"a": 3.227, "c": 15.883}, "sites": [["Pd", "2g", 0, 0, 0.2036], ["Pd", "2g", 0, 0, 0.4013], ["Ag", "1a", 0, 0, 0], ["Au", "1d", 0.5, 0.5, 0.5], ["Au", "2h", 0.5, 0.5, 0.1053], ["Au", "2h", 0.5, 0.5, 0.3029]], "relaxed_in": "r²SCAN", "starting_structure": "a calculated one from the Alexandria database"}, "values": {"unscreened_plasma_energy_of_free_electrons_eV": 5.61, "least_unscreened_plasma_energy_over_polarisations_eV": 5.36, "polarisation_of_plasmon_and_onset": "none, as they are those of the mean ε", "lowest_plasmon_eV": null, "interband_onset_eV": null, "reflectance_percent": {"450 nm": 53, "550 nm": 60, "633 nm": 64, "650 nm": 65}, "permittivity_at_633_nm": {"ε1": -9.6, "ε2": 16}, "interband_ε2": {"0.5 eV": 22, "0.75 eV": 32, "1 eV": 39, "1.25 eV": 34, "1.5 eV": 23, "2 eV": 15, "3 eV": 9.3, "5 eV": 4.6}, "plasmonic_quality_−ε1/ε2_at_633_nm": 0.61, "colour_CIELAB": {"L*": 82, "a*": 1, "b*": 7, "C*": 7}, "sunlight_absorbed_by_an_opaque_piece_percent": 34, "daylight_through_a_10_nm_film_percent": 30, "width_of_hyperbolic_range_eV": 0.0, "absorption_of_a_small_sphere_in_water_um2_per_um3": {"400 to 700 nm": 22, "700 to 1350 nm": 4.4}, "mean_interband_ε2_from_800_to_2500_nm": 31}, "ground_state": {"method": "r²SCAN", "program": "dft", "energy_above_hull_meV_per_atom": 31, "magnetic_order": "none"}, "notes_on_the_results": {"notes": ["The free electrons' plasma energy is 5.61 eV (5.7 across c and 5.4 along c). The mean ε₁ first rises through zero at 5.09 eV, but with an ε₂ of 4.6 that is too damped to count as a plasmon. With such a loss a zero counts only if its width is under a fifth of its energy, and this one's width is more than that energy. The mean ε has no plasmon up to 24 eV.", "Up to 8 eV, the mean ε₂ of the transitions between bands has a local peak of 40 at 1.0 eV. It is already over 1 at 0.3 eV, the lowest energy that is looked at, so no onset is given.", "The absorption of a small sphere of it in water has no strong, clear peak between 0.5 and 5 eV, but rises to 75 μm² per μm³ by 5 eV. The sphere's plasmon needs ε₁ near −3.5 and a small ε₂.", "From 5.06 eV to 5.14 eV, ε₁ is negative for one polarisation and positive for another. But to count as hyperbolic it has to be larger in size than ε₂ in both, and no such range is 0.05 eV wide. Within that stretch it comes nearest at 5.11 eV, where ε is 0.04 + 4.6i across c and −0.03 + 4.5i along c."]}, "run_times": {"this_property": ["r²SCAN single point with independent-particle optics (10 atoms, 392 k-points, 165 bands, k·p interpolation between the k-points): 3.4 min on 4 vCPUs (AMD EPYC)."]}}